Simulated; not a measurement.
{"material": "amorphous SiO₂/largely crystalline HfO₂ with an oxide layer of 75% W and 25% Lu", "family": "dipole layers between amorphous silica and largely crystalline hafnia", "design": {"dopant": "Lu", "codopant": "W", "share": 75}, "added_cations_1e14_per_cm2": {"Lu": 1.81, "W": 5.44}, "method": "Learned potentials made this structure. NEP89 quenched the two films, and PET-MAD relaxed them, and then, with every mass set to 25 u, melted the middle of the stack at 5000 K, held it at 3200 K for 4.5 ps, cooled it to 1400 K in 9 ps and then to 100 K, and relaxed it. r²SCAN at 500 eV (PAW, Γ point, dipole correction) then relaxed it for up to 12 steps, towards 0.12 eV/Å. Atoms tagged 0 stayed where the potentials put them, and those tagged 2 moved as one body. The undoped stacks' and crystalline oxides' values were calculated beforehand in the DFT code, with the same PAW files. A threshold shift is the vacuum step of a blank, which is the same stack with a layer of HfO₂, less this stack's.", "check_against_measurements": "This method missed its check: for six elements, differences between mean shifts were 0.32 V off, where 0.25 was allowed and predicting no change gives 0.44. That supports a large change's direction, and not its size. The other quantities are unchecked. No measured shift was compared for Lu. No measured shift was compared for W.", "limits": "There is no silicon channel, gate metal or fixed charge, and the layer was put at the interface by hand. The potentials have no explicit long-range electrostatics. PET-MAD's energies favour large dipoles more than r²SCAN's do, so it probably exaggerates differences between layers. The slab's free faces can set its gap. The melt's height is fixed by an assumed volume for each oxide, which the added thickness mostly repeats.", "note": "This is one small glass. Its step scatters from glass to glass by 0.6 to 1.2 V, depending on the layer, so only the mean of many is a prediction. A state's shares are as the DFT code divides it among the atoms, and another division would give other shares.", "zero_of_the_shifts": "The blank only adds HfO₂ to HfO₂, which should shift nothing, yet its vacuum step lies 0.26 ± 0.05 V from that of the stack with no layer, for an unknown cause. So the zero of these shifts is unsure by about that much, and those from the blank were mostly more negative than the measured ones. This layer's mean shift is negative from the blank and positive from the stack with no layer, so the calculation doesn't show which way it moves a threshold.", "threshold_shift_of_all_cells_V": {"mean": -0.038, "standard_error": 0.074, "cells": 126, "mean_from_the_stack_with_no_layer": 0.243}, "r2SCAN": {"vacuum_step_hafnia_less_silica_eV": -0.178, "slab_gap_eV": 2.44, "highest_filled_state_shares": {"O": 0.94, "Si": 0.0, "Hf": 0.02, "W": 0.01, "Lu": 0.02}, "lowest_empty_state_shares": {"O": 0.4, "Si": 0.02, "Hf": 0.01, "W": 0.57, "Lu": 0.0}, "threshold_shift_V": -1.112, "largest_force_left_eV_per_angstrom": 0.068, "dopants": {"Lu": {"effective_coordination_number": 4.97, "oxygen_bond_angstrom": 2.176, "share_of_its_oxygens_on_Si": 0.0, "share_of_its_oxygens_on_Hf": 0.6}, "W": {"effective_coordination_number": 4.32, "oxygen_bond_angstrom": 1.825, "share_of_its_oxygens_on_Si": 0.24, "share_of_its_oxygens_on_Hf": 0.45}}, "Si_O_Si_bridges": 44, "oxygens_on_one_Si": 8, "O_O_bonds": 0}, "structure_from_the_learned_potentials": {"cell_angstrom": [10.5, 10.5, 31.0], "elements": "O Si O Si O O O Si Si Si Si O O O O O O O Si O O O O O O O O Si Si O O O Si Si Si Si O O O O O Si O Si Si O O Si O O O Si Si Si O O Si O O O O O O O O O O Si Si O O Si O O O Hf Hf O O O O Hf Hf O O Hf O O O Hf Hf O Hf O O O O O O Hf Hf Hf O Hf Hf O O O O O O O O O Hf Hf Hf O O O O Hf Hf O O O Hf O O Hf O Hf Hf O Hf O O O O Hf O O O O O O W O O O W O O O Lu O O O O Lu O O W O O W O W W O O O O", "tags": "00011100100010000111001100100010110000110000111000011111110011111011111012211122112222122111112111222211121111111112222122222211112121212212222211111111111111111111111111111", "positions_angstrom": [[5.39, 8.342, 6.114], [2.246, 3.444, 6.198], [2.34, 6.485, 8.182], [2.3, 8.274, 12.124], [9.127, 4.849, 11.042], [5.957, 10.359, 12.44], [1.194, 2.421, 5.48], [0.856, 8.887, 6.697], [7.632, 4.81, 10.338], [4.861, 2.137, 6.813], [2.404, 6.354, 6.553], [0.125, 1.775, 7.806], [9.74, 9.148, 10.59], [1.341, 10.381, 6.259], [5.27, 7.155, 8.43], [6.27, 3.005, 6.825], [5.158, 4.375, 8.673], [4.084, 5.302, 11.167], [3.556, 1.682, 9.744], [8.752, 9.444, 18.518], [3.773, 2.955, 5.906], [7.704, 4.504, 8.708], [6.39, 9.395, 19.951], [5.447, 2.75, 13.961], [3.962, 6.274, 6.184], [1.108, 8.76, 8.294], [2.332, 7.953, 10.526], [6.443, 4.4, 7.677], [5.823, 9.786, 6.728], [7.312, 9.922, 6.139], [7.742, 0.32, 10.66], [1.628, 7.661, 5.958], [4.678, 1.855, 15.09], [7.043, 3.016, 13.84], [0.986, 2.712, 8.786], [5.941, 8.342, 9.285], [6.418, 5.698, 6.685], [5.719, 9.681, 8.357], [4.068, 0.358, 10.491], [6.825, 4.103, 17.792], [4.353, 1.982, 8.364], [0.433, 1.247, 6.302], [5.031, 0.62, 6.254], [8.786, 10.09, 6.692], [9.733, 8.816, 12.19], [5.2, 8.531, 10.697], [3.462, 9.328, 12.487], [1.553, 7.498, 9.196], [9.752, 8.802, 6.429], [9.444, 0.815, 5.84], [1.853, 4.984, 5.863], [2.783, 5.353, 12.154], [0.105, 5.156, 10.425], [4.709, 9.821, 11.55], [8.722, 9.898, 12.868], [0.818, 8.731, 12.603], [7.517, 0.355, 12.285], [3.972, 2.918, 10.69], [0.121, 3.906, 9.433], [8.699, 10.322, 8.307], [7.542, 8.325, 9.521], [6.43, 3.783, 10.774], [3.178, 1.611, 14.357], [0.257, 6.593, 9.697], [1.917, 1.741, 9.723], [2.088, 3.343, 7.797], [1.346, 5.079, 11.47], [8.447, 9.67, 9.742], [4.916, 4.151, 10.29], [7.25, 4.431, 13.012], [7.688, 1.802, 12.97], [5.295, 6.881, 6.828], [9.103, 7.6, 20.848], [7.856, 0.582, 25.515], [7.528, 9.332, 23.702], [5.169, 5.826, 21.358], [7.421, 0.616, 19.359], [3.84, 4.275, 21.455], [10.297, 0.587, 25.464], [5.0, 9.339, 23.506], [1.413, 4.122, 18.123], [1.81, 0.751, 20.119], [1.166, 4.082, 23.991], [2.605, 4.081, 25.517], [5.047, 7.587, 25.464], [9.002, 5.832, 25.091], [9.086, 4.807, 20.362], [7.856, 4.082, 25.52], [2.279, 2.332, 23.703], [10.439, 2.608, 17.944], [7.464, 3.923, 19.789], [7.475, 9.064, 15.471], [4.863, 4.428, 17.29], [6.393, 4.017, 21.758], [2.606, 0.581, 25.517], [7.662, 3.362, 15.259], [6.216, 7.563, 21.919], [8.678, 2.345, 18.983], [7.528, 2.334, 23.704], [3.751, 5.832, 25.092], [3.752, 9.331, 25.091], [6.416, 4.084, 23.992], [1.035, 7.684, 21.826], [10.327, 5.932, 21.338], [9.924, 9.39, 21.425], [2.278, 9.332, 23.702], [0.657, 6.253, 16.639], [6.218, 2.244, 19.858], [5.912, 5.518, 15.918], [3.293, 2.1, 20.334], [1.099, 4.385, 21.832], [3.892, 7.33, 20.948], [6.426, 5.757, 19.786], [0.306, 8.907, 16.519], [4.964, 2.454, 21.422], [1.165, 0.582, 23.992], [9.002, 2.333, 25.092], [10.297, 4.088, 25.461], [10.251, 2.34, 23.507], [8.612, 0.181, 20.955], [7.857, 7.582, 25.516], [1.166, 7.583, 23.989], [9.002, 9.332, 25.091], [2.606, 7.581, 25.515], [10.25, 9.342, 23.505], [10.25, 5.841, 23.506], [5.059, 9.208, 21.356], [0.781, 2.512, 19.861], [6.103, 8.145, 17.661], [2.204, 3.977, 20.189], [2.278, 5.831, 23.702], [2.203, 7.97, 20.133], [6.416, 7.582, 23.991], [0.962, 0.326, 21.837], [6.415, 0.582, 23.99], [0.758, 2.349, 13.047], [7.529, 5.832, 23.705], [10.297, 7.588, 25.462], [2.534, 7.558, 18.194], [3.751, 2.332, 25.093], [5.001, 2.338, 23.508], [5.046, 4.086, 25.464], [5.047, 0.584, 25.463], [5.0, 5.841, 23.507], [1.231, 0.787, 18.114], [8.312, 5.93, 14.722], [1.874, 2.879, 14.213], [2.801, 4.399, 13.493], [7.101, 6.172, 11.089], [6.175, 7.066, 13.446], [7.632, 6.24, 12.991], [3.292, 5.592, 16.333], [6.548, 0.291, 17.61], [1.033, 2.958, 15.74], [4.477, 6.731, 14.853], [8.175, 6.423, 17.454], [2.811, 6.859, 12.869], [5.68, 0.593, 21.889], [4.352, 2.787, 16.378], [7.486, 7.623, 19.229], [9.632, 0.943, 16.875], [9.378, 4.138, 16.998], [1.967, 5.884, 17.644], [5.367, 0.484, 15.348], [3.705, 4.866, 18.848], [7.938, 5.018, 16.406], [4.6, 8.548, 15.565], [10.311, 9.999, 17.712], [6.076, 9.43, 16.389], [9.082, 7.359, 12.552], [3.273, 9.754, 20.415], [1.316, 6.021, 19.769], [0.649, 9.391, 19.622]]}, "structure_after_r2SCAN": {"cell_angstrom": [10.5, 10.5, 31.0], "elements": "O Si O Si O O O Si Si Si Si O O O O O O O Si O O O O O O O O Si Si O O O Si Si Si Si O O O O O Si O Si Si O O Si O O O Si Si Si O O Si O O O O O O O O O O Si Si O O Si O O O Hf Hf O O O O Hf Hf O O Hf O O O Hf Hf O Hf O O O O O O Hf Hf Hf O Hf Hf O O O O O O O O O Hf Hf Hf O O O O Hf Hf O O O Hf O O Hf O Hf Hf O Hf O O O O Hf O O O O O O W O O O W O O O Lu O O O O Lu O O W O O W O W W O O O O", "tags": "00011100100010000111001100100010110000110000111000011111110011111011111012211122112222122111112111222211121111111112222122222211112121212212222211111111111111111111111111111", "positions_angstrom": [[5.39, 8.342, 6.114], [2.246, 3.444, 6.198], [2.34, 6.485, 8.182], [2.296, 8.308, 12.111], [9.114, 4.865, 11.034], [5.969, 10.386, 12.427], [1.194, 2.421, 5.48], [0.856, 8.887, 6.697], [7.616, 4.815, 10.328], [4.861, 2.137, 6.813], [2.404, 6.354, 6.553], [0.125, 1.775, 7.806], [9.763, 9.216, 10.559], [1.341, 10.381, 6.259], [5.27, 7.155, 8.43], [6.27, 3.005, 6.825], [5.158, 4.375, 8.673], [4.085, 5.336, 11.134], [3.554, 1.693, 9.745], [8.892, 9.544, 18.285], [3.773, 2.955, 5.906], [7.704, 4.504, 8.708], [6.534, 9.587, 19.76], [5.421, 2.821, 13.826], [3.962, 6.274, 6.184], [1.108, 8.76, 8.294], [2.328, 7.97, 10.516], [6.443, 4.4, 7.677], [5.823, 9.786, 6.728], [7.312, 9.922, 6.139], [7.718, 0.344, 10.631], [1.628, 7.661, 5.958], [4.676, 1.904, 14.961], [7.016, 3.1, 13.74], [0.986, 2.712, 8.786], [5.941, 8.342, 9.285], [6.418, 5.698, 6.685], [5.719, 9.681, 8.357], [4.077, 0.38, 10.494], [6.859, 4.22, 17.63], [4.353, 1.982, 8.364], [0.433, 1.247, 6.302], [5.031, 0.62, 6.254], [8.786, 10.09, 6.692], [9.744, 8.884, 12.157], [5.196, 8.548, 10.689], [3.472, 9.344, 12.478], [1.553, 7.498, 9.196], [9.752, 8.802, 6.429], [9.444, 0.815, 5.84], [1.853, 4.984, 5.863], [2.779, 5.386, 12.114], [0.088, 5.173, 10.407], [4.722, 9.841, 11.55], [8.745, 9.974, 12.832], [0.823, 8.776, 12.587], [7.519, 0.409, 12.259], [3.946, 2.948, 10.673], [0.121, 3.906, 9.433], [8.699, 10.322, 8.307], [7.544, 8.344, 9.511], [6.423, 3.765, 10.75], [3.189, 1.577, 14.233], [0.241, 6.603, 9.664], [1.916, 1.736, 9.712], [2.088, 3.343, 7.797], [1.341, 5.125, 11.435], [8.44, 9.69, 9.743], [4.915, 4.164, 10.29], [7.19, 4.521, 12.917], [7.682, 1.883, 12.884], [5.295, 6.881, 6.828], [9.255, 7.786, 20.662], [8.018, 0.77, 25.296], [7.69, 9.52, 23.482], [5.298, 6.011, 21.157], [7.548, 0.795, 19.164], [3.985, 4.45, 21.233], [10.458, 0.775, 25.245], [5.161, 9.527, 23.286], [1.489, 4.279, 17.923], [1.963, 0.912, 19.879], [1.327, 4.27, 23.771], [2.767, 4.269, 25.298], [5.208, 7.775, 25.244], [9.163, 6.02, 24.871], [9.222, 5.001, 20.15], [8.018, 4.27, 25.3], [2.44, 2.52, 23.483], [10.54, 2.747, 17.77], [7.585, 4.106, 19.629], [7.504, 9.079, 15.318], [4.892, 4.521, 17.083], [6.541, 4.189, 21.548], [2.768, 0.769, 25.297], [7.644, 3.459, 15.147], [6.364, 7.746, 21.684], [8.79, 2.526, 18.802], [7.69, 2.522, 23.484], [3.912, 6.02, 24.872], [3.913, 9.519, 24.871], [6.577, 4.272, 23.772], [1.201, 7.868, 21.593], [10.471, 6.121, 21.128], [10.101, 9.57, 21.218], [2.44, 9.52, 23.483], [0.686, 6.43, 16.467], [6.343, 2.406, 19.654], [5.939, 5.64, 15.753], [3.43, 2.267, 20.129], [1.248, 4.579, 21.614], [4.032, 7.501, 20.728], [6.554, 5.918, 19.592], [0.435, 9.099, 16.249], [5.096, 2.628, 21.215], [1.326, 0.77, 23.772], [9.164, 2.521, 24.873], [10.458, 4.276, 25.242], [10.412, 2.528, 23.287], [8.792, 0.348, 20.706], [8.018, 7.77, 25.297], [1.328, 7.771, 23.769], [9.163, 9.52, 24.872], [2.767, 7.769, 25.295], [10.412, 9.53, 23.286], [10.411, 6.029, 23.286], [5.192, 9.392, 21.147], [0.908, 2.66, 19.671], [6.136, 8.28, 17.572], [2.33, 4.126, 19.992], [2.44, 6.019, 23.483], [2.36, 8.139, 19.894], [6.577, 7.77, 23.771], [1.139, 0.495, 21.606], [6.577, 0.77, 23.771], [0.796, 2.334, 12.906], [7.69, 6.02, 23.485], [10.459, 7.776, 25.242], [2.642, 7.703, 17.955], [3.913, 2.52, 24.873], [5.162, 2.526, 23.289], [5.208, 4.274, 25.244], [5.208, 0.772, 25.243], [5.161, 6.029, 23.288], [1.344, 0.96, 17.888], [8.348, 6.021, 14.576], [1.906, 2.866, 14.078], [2.815, 4.397, 13.412], [7.075, 6.206, 10.97], [6.183, 7.189, 13.313], [7.623, 6.317, 12.899], [3.316, 5.68, 16.13], [6.69, 0.419, 17.414], [1.063, 3.031, 15.592], [4.5, 6.886, 14.737], [8.199, 6.544, 17.298], [2.796, 6.885, 12.836], [5.83, 0.772, 21.669], [4.321, 2.858, 16.224], [7.616, 7.791, 19.1], [9.708, 1.089, 16.701], [9.433, 4.273, 16.822], [2.009, 6.038, 17.448], [5.444, 0.578, 15.217], [3.798, 5.018, 18.638], [7.962, 5.12, 16.286], [4.623, 8.691, 15.484], [10.436, 10.142, 17.491], [6.151, 9.524, 16.272], [9.072, 7.422, 12.421], [3.426, 9.918, 20.159], [1.419, 6.196, 19.535], [0.797, 9.552, 19.388]]}, "run_times": ["melt and quench of 2 cells with the learned potential PET-MAD, 64 runs (173 atoms): 2,756 to 6,761 s each on 4 vCPUs (AMD EPYC, Intel Xeon).", "r²SCAN relaxation, 127 runs (173 atoms): 136 to 1,190 s each on 16 vCPUs (AMD EPYC, Intel Xeon).", "HSE06 single point, 4 runs (173 atoms): 491 to 932 s each on 16 vCPUs (AMD EPYC, Intel Xeon)."]}